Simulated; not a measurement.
{"formula": "K3Sm(PO4)2", "space_group": "P2_1/m", "property": "point defect", "of": {"defect": "Sm vacancy"}, "method": {"name": "HSE06 supercell at one k-point, with the atoms held where r²SCAN left them after a search in PBEsol, and corrected for its size", "program": "VASP 6.6.1, with our DFT code for the band gap and the permittivities, and pydefect 0.10.1 for the correction", "known_error": "This sort of defect wasn't checked systematically, but donors' levels deeper than 0.1 eV were 0.3 eV from measured ones on average, and anion vacancies' 0.5 eV; it binds localised holes less deeply than our study in r²SCAN, by up to 2 eV in the widest gaps."}, "notes": ["Only the nearest neighbours are listed, so longer bonds may be left out.", "The remaining notes are on the crystal's structure and ground state.", "Sm is calculated as trivalent, with its 4f electrons held in the core, so their moment and levels are left out. Its PAW file is pslibrary's, regenerated with an added f projector that was set by agreement with VASP.", "Sm's empty 4f level may really lie below the conduction band, and narrow the gap.", "The gap in r²SCAN is usually too narrow, unless a real 4f level lies inside it."], "caution": "Some of these results are doubtful; see the notes after them.", "structure": {"cell": {"a": 7.409, "b": 5.638, "c": 9.476, "beta": 90.78}, "sites": [["K", "2e", 0.0069, 0.25, 0.1901], ["K", "2e", 0.2993, 0.25, 0.9176], ["K", "2e", 0.8639, 0.25, 0.5923], ["Sm", "2e", 0.5065, 0.25, 0.2914], ["P", "2e", 0.308, 0.25, 0.5738], ["P", "2e", 0.7333, 0.25, 0.9128], ["O", "2e", 0.2175, 0.25, 0.4254], ["O", "2e", 0.5132, 0.25, 0.5496], ["O", "2e", 0.6762, 0.25, 0.0692], ["O", "2e", 0.9381, 0.25, 0.8991], ["O", "4f", 0.2524, 0.0264, 0.6568], ["O", "4f", 0.3461, 0.5269, 0.1611]], "relaxed_in": "r²SCAN", "starting_structure": "a calculated one from the Materials Project"}, "values": {"host_band_gap_eV": 6.83, "stable_charges": null, "transition_levels": [{"charges": "+1/-1", "above_valence_band_eV": null, "below_conduction_band_eV": null}, {"charges": "-1/-2", "above_valence_band_eV": 0.83, "below_conduction_band_eV": 6.01}, {"charges": "-2/-3", "above_valence_band_eV": 1.49, "below_conduction_band_eV": 5.35}]}, "ground_state": {"method": "r²SCAN", "program": "our DFT code", "energy_above_hull_meV_per_atom": 0, "magnetic_order_without_4f_moments": "none"}, "notes_on_the_results": {"notes": ["By its imaginary polar vibration the perfect crystal would distort at 0 K, and these numbers are for the undistorted form.", "Charges from +1 to −3 were calculated, in a supercell of 112 atoms whose images lie 11.9 Å apart. There, at one mean-value k-point, away from Γ, VASP relaxed 46 defect structures with PBEsol, and then, with r²SCAN, the best at each charge that the defect held. A relaxation stops, often at its first step in the second functional, once it is predicted to gain under 4 meV more in the first or 8 meV in the second, and that gain is counted. One that runs out of steps may have up to 50 meV left. The size correction (after Kumagai and Oba) uses a static permittivity taken as 7 to 46 by axis. In our DFT code's perturbation theory with r²SCAN a polar vibration is imaginary, at 39i cm⁻¹, so the crystal has no static permittivity of its own, and that vibration is taken as real and very soft.", "VASP then ran HSE06 on three of the defect's structures and on the perfect cell, with the atoms held. Those are the states that were stable in r²SCAN or might become so. The valence-band top is the perfect cell's highest level, moved by r²SCAN's step from its k-point to the true top, and the gap of 6.8 eV is HSE06's by our DFT code. The 4f electrons of Sm are held in the core, so any band edge, level or trapping that they would bring is left out.", "A hybrid can put a charge's structures and spins in another order than r²SCAN does, and tends to favour bonds between anions. So any other one that r²SCAN had relaxed was to be repeated too, if by r²SCAN's differences of energy it would come within 0.2 eV of being stable in HSE06, within 0.5 eV at a charge that HSE06 hadn't yet run, or within 0.8 eV where it has more such bonds than r²SCAN's choice. That added one run, at a charge of −1. By that, the charge of −1 comes out stable too. Two further states at a charge of 0 were left out, since r²SCAN holds their carriers only loosely. One of them may be stable all the same.", "As the Fermi level rises through the gap, the defect's charge seems to go from +1 to −1, then −2, then −3. (+1/−1) isn't settled: at a charge of 0, its hole might trap itself in so polar a crystal, and no distortion that would trap it was calculated. Whatever that state's energy, the charges +1 and −1 cross 0.48 eV above the valence-band top and 6.35 eV below the conduction-band bottom, so the acceptor level is at least that deep. The charge of +1 may not be stable at all, since the state at a charge of 0 may lie lower. (−1/−2) lies 0.83 eV above the valence-band top and 6.01 eV below the conduction-band bottom. (−2/−3) lies 1.49 eV above the valence-band top and 5.35 eV below the conduction-band bottom.", "Counting from the valence-band top, the study from r²SCAN's energies, in the same gap, has (+1/−1) not settled; (−1/−2) not settled; (−2/−3) at 2.58 eV. That study's energy at a charge of −2 isn't plain r²SCAN's, whose self-interaction tends to spread a carrier. The trapped hole's energy is taken from its orbital, as calculated in the same structure without that carrier. Not all of that study's levels are settled.", "At a charge of −3, its 7 nearest O (at first 2.31 to 2.50 Å away) move by 0.2 to 0.4 Å outwards. At a charge of −2, with one unpaired electron and 91% of the atoms' spin on two O, its 7 nearest O (at first 2.31 to 2.50 Å away) move by 0.2 to 0.4 Å outwards. At a charge of −1, one O atom nearby moves 1.2 Å towards the site, and then has 1 O at 1.54 Å and 1 P at 1.65 Å, while one other O atom moves 0.7 Å towards the site. At a charge of +1, one O atom nearby moves 2.8 Å, into the empty site, and then has 2 O at 1.46 to 1.50 Å.", "At a charge of −1, HSE06 leaves a force of 1.4 eV/Å, net of any in the perfect cell, on an atom, so that state might gain up to some tenths of an eV by relaxing. With self-interaction taken out, the study in r²SCAN traps a hole 2.58 eV from the valence-band top, at a charge of −2. Methods can differ by half an eV or more on such a carrier, even on one structure.", "At a charge of 0 and −1 at least one starting structure didn't settle, or rearranged the whole cell, and is left out. At a charge of −1 or above, the vacancy's holes can bond the anions around it in many ways. So further starting structures brought those anions together, or moved one towards the empty site. The most promising new structures, if any, were also relaxed in r²SCAN, and count where it finds them clearly lower. A still lower one isn't ruled out.", "HSE06 often makes so wide a gap too narrow, by a few tenths of an eV or, in the widest, by over 2 eV, so levels may lie further from one edge or both than is given, and one just inside the true gap may be missed."]}, "run_times": {"this_property": ["Our DFT code, r²SCAN single point (28 atoms, 24 k-points): 26 s on 4 vCPUs (AMD EPYC).", "Our DFT code, HSE06 single point with band energies (28 atoms, 18 k-points, bands at 2 k-points): 2.0 min on 16 vCPUs (AMD EPYC).", "Our DFT code, r²SCAN single point with band energies (28 atoms, 48 k-points, bands at 4 k-points): 9 s on 16 vCPUs (AMD EPYC).", "Our DFT code, r²SCAN DFPT Γ-point phonons, permittivity and Born charges with their ground state (28 atoms, 24 k-points): 13 min on 16 vCPUs (AMD EPYC).", "pydefect, finite-size charge corrections, 59 runs: 2 to 15 s each on 4 vCPUs, summing to 3.5 min.", "Its runs, timed or not, include those on the perfect crystal, and the semilocal search for the defect's structures."]}}